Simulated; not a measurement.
{"formula": "V4O5F7", "space_group": "P1", "property": "band gap and magnetic moments under pressure", "method": {"name": "r²SCAN+U (U = 1 eV on V), from cells of slightly less and more volume with the shape and atoms relaxed, at 0 K", "program": "dft", "known_error": "In our tests of r²SCAN on nine mostly stiff crystals without moments, the gap's dE/d ln V was on average 1.0 eV from the measured one and its dE/dP 7 meV per GPa, though a soft crystal's error per GPa can be many times that, and those tests say nothing of a magnet's slopes."}, "notes": ["The remaining notes are on the crystal's structure and ground state.", "In our tests on five chlorides and bromides, the gap in r²SCAN with a U was up to 1.5 eV too narrow. We have tested no fluoride, whose gap may be several eV too narrow.", "r²SCAN+U can choose the wrong magnetic order, or give one to a crystal that really has none.", "A U can give moments to a compound with one d electron that really has none, as it does the metal SrVO₃, and VO₂, whose ions really pair."], "caution": "Some of these results are doubtful; see the notes after them.", "values": {"gap_slope_with_pressure_meV_per_GPa": 9.8, "gap_slope_with_log_volume_eV": -0.26, "least_direct_gap_slope_with_log_volume_eV": -0.31, "log_moment_slope_with_log_volume": 0.06, "hydrostatic_bulk_modulus_GPa": 26.4}, "structure": {"cell": {"a": 5.102, "b": 5.274, "c": 8.933, "alpha": 73.21, "beta": 89.77, "gamma": 61.08}, "sites": [["V", "1a", 0, 0, 0], ["V", "1a", 0.204, 0.5709, 0.7536], ["V", "1a", 0.5057, 0.0669, 0.4999], ["V", "1a", 0.7806, 0.517, 0.2591], ["O", "1a", 0.132, 0.2862, 0.3465], ["O", "1a", 0.1993, 0.8127, 0.8826], ["O", "1a", 0.621, 0.3055, 0.4121], ["O", "1a", 0.8428, 0.7996, 0.0864], ["O", "1a", 0.8479, 0.7929, 0.6689], ["F", "1a", 0.1609, 0.3019, 0.9322], ["F", "1a", 0.2918, 0.2708, 0.6457], ["F", "1a", 0.3179, 0.8217, 0.168], ["F", "1a", 0.3551, 0.7748, 0.5921], ["F", "1a", 0.6671, 0.3003, 0.8419], ["F", "1a", 0.6976, 0.7981, 0.3767], ["F", "1a", 0.7659, 0.3118, 0.1206]], "relaxed_in": "r²SCAN+U (U = 1 eV on V)", "starting_structure": "a calculated one from the Materials Project"}, "ground_state": {"method": "r²SCAN+U", "program": "dft", "energy_above_hull_meV_per_atom": 5, "band_gap_eV": 1.13, "magnetic_order": "antiferromagnetic"}, "notes_on_the_results": {"notes": ["With 2% less and more volume (steps of 0.02 in ln V), and the shape and atoms relaxed, in the same magnetic order, the pressure changes by +0.55 and −0.51 GPa, which is a bulk modulus of 26.4 GPa. Each 1% of volume changes a by 0.53%, b by 0.15% and c by 0.49%, and the angles too.", "The r²SCAN+U gap changes by +4 meV when squeezed and by −6 meV when stretched, so dE/d ln V is −0.26 eV and dE/dP is 9.8 meV per GPa.", "The least direct gap changes by +5 meV when squeezed and by −8 meV when stretched, so its dE/d ln V is −0.31 eV and its dE/dP is 11.7 meV per GPa.", "The integral of the spin density's size, which is 0.26 μB per atom, changes by −0.13% when squeezed and by +0.12% when stretched, so d ln m/d ln V is 0.06.", "A slope of under 1 eV in the volume is within the method's error, so even its sign is unsure."]}, "run_times": {"this_property": ["r²SCAN+U relaxation in a fixed cell, 9 runs (32 atoms, 96 k-points, spin-polarised): from 2.2 min (5 steps) to 3.0 min (7 steps) on 16 vCPUs (AMD EPYC), summing to 24 min.", "r²SCAN+U single point with band energies, 3 runs (32 atoms, 96 k-points, bands at 77 k-points, spin-polarised): 75 s to 1.7 min each on 16 vCPUs (AMD EPYC), summing to 4.3 min.", "Together these used 7.7 vCPU-hours."]}}